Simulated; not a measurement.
{"material": "amorphous Si₇₄B₂₆ oxynitride with 47% N", "family": "silicate glasses and oxynitrides", "design": {"base": "Si", "second": "B", "second_percent": 26, "third": null, "third_percent": 0, "fourth": null, "fourth_percent": 0, "nitrogen": 47}, "nominal_atomic_percent": {"B": 10.34, "N": 28.31, "O": 31.92, "Si": 29.43}, "method": "One cell of this glass, which learned potentials quenched from the melt and DFT then relaxed. One cell's values scatter about the glass's. Springs kept the hot anions from pairing. So fast a quench leaves more disorder than a real glass has, and the composition may really crystallise or unmix. VASP then calculated the cells in r²SCAN+rVV10 at one k-point, without spin. A cell counts as relaxed if no force is over 0.15 eV/Å. A learned potential proposes how the ions follow a strain or a field, and directions in which it slides are pinned. That can leave one cell's modulus a fifth too high. The moduli are Voigt's averages, an upper bound. Neighbours are counted within 1.32 times the cation's usual distance to its three nearest anions, and their means are over the cations. The mean bond length averages each kind of bond's median. The formation energy is from the elements' crystals and molecules, whose runs had their own cutoff and k-meshes, with no correction. The electrons' responses are plain r²SCAN's. The spectrum is of independent electrons on a finer mesh, with the empty bands raised by HSE06's shift. Tauc's line is fitted where α is 30,000 to 200,000 per cm, and no gap is given where it ends well below the cells' lowest transitions. The index is at 633 nm, from ε∞ in a finite field, with that spectrum's dispersion.", "check_against_measurements": {"summary": "Against measurements on dense films and bulk glasses of oxides and oxynitrides, this method's mean error, and its root-mean-square error in a change, were: density 1% low and 5% (45 cases); Young's modulus 18% low and 21% (29 cases); index 1% high and 3% (34 cases); dielectric constant κ 3% low and 37% (76 cases); Tauc gap 13% low and 23% (31 cases, and 1 with no value). Over amorphous materials of all sorts, they were 1% high and 2% for 50 bond lengths, and 1% high and 13% for 53 coordination numbers. No formation energy or thermal conductivity was compared.", "properties": {"density": {"bar": "met", "least_change_taken_as_resolved": "12%"}, "Young's modulus": {"bar": "missed, with an error in a change of 21% (23% among films), against a bar of 11% and 64% for predicting no change", "least_change_taken_as_resolved": "26%"}, "refractive index": {"bar": "missed, with an error in a change of 4.1% among films, against a bar of 3.5% and 19% for predicting no change", "least_change_taken_as_resolved": "7%"}, "dielectric constant κ": {"bar": "missed, with an error in a change of 37% (45% among films), against a bar of 15% and 90% for predicting no change", "least_change_taken_as_resolved": "57%"}, "Tauc gap": {"bar": "missed, with an error in a change of 23%, against a bar of 9% and 39% for predicting no change", "least_change_taken_as_resolved": "26%"}, "mean bond length": {"bar": "missed, with an error in a change of 2.7% among films, against a bar of 2% and 22% for predicting no change", "least_change_taken_as_resolved": "4%"}, "mean coordination number": {"bar": "missed, with an error in a change of 13% (15% among films), against a bar of 10% and 69% for predicting no change", "least_change_taken_as_resolved": "17%"}}}, "caution": "Some of these results are doubtful; see the notes after them.", "atoms_in_the_cell": {"B": 11, "N": 29, "O": 33, "Si": 30}, "density_g_per_cm3": 2.425, "youngs_modulus_gpa": 115.934, "mean_coordination": 3.707, "mean_bond_length_angstrom": 1.631, "formation_energy_ev_per_atom": -1.867, "static_dielectric_constant": 5.303, "refractive_index": 1.701, "tauc_gap_ev": 4.859, "bulk_modulus_gpa": 78.754, "shear_modulus_gpa": 46.202, "electronic_dielectric_constant": 2.831, "hse06_gap_between_levels_at_gamma_ev": 3.462, "failures": [], "structure_from_the_learned_potential": {"cubic_cell_side_angstrom": 10.919, "positions_angstrom": {"B": [[10.232, 1.269, 6.4], [8.616, 6.151, 5.143], [0.579, 5.531, 4.224], [9.855, 10.15, 7.487], [6.408, 6.493, 10.01], [2.898, 9.737, 6.269], [7.463, 9.774, 7.689], [1.451, 3.048, 0.693], [5.014, 9.809, 5.179], [8.773, 6.543, 10.883], [8.902, 7.775, 7.036]], "N": [[9.708, 6.731, 7.675], [10.77, 9.258, 10.453], [2.73, 7.665, 3.655], [1.418, 7.799, 9.078], [1.973, 1.727, 0.355], [7.852, 6.458, 9.772], [5.484, 6.537, 6.478], [8.092, 7.28, 5.952], [10.584, 2.665, 6.403], [6.443, 8.781, 7.605], [0.928, 4.288, 0.152], [0.841, 5.815, 2.84], [8.186, 6.664, 1.29], [0.687, 6.466, 5.376], [9.403, 4.149, 9.287], [2.23, 8.506, 6.451], [0.729, 4.859, 8.009], [1.057, 2.982, 2.109], [10.276, 6.384, 10.611], [4.725, 10.775, 4.117], [8.482, 10.865, 0.485], [5.73, 6.822, 2.955], [4.291, 9.933, 6.494], [1.888, 0.704, 3.466], [8.837, 2.524, 4.062], [10.226, 0.464, 5.114], [8.781, 9.241, 7.415], [4.294, 1.972, 5.24], [4.751, 4.262, 6.937]], "O": [[3.941, 8.189, 8.563], [7.858, 2.544, 1.335], [6.329, 0.458, 1.457], [6.973, 8.876, 1.885], [2.217, 10.825, 5.625], [1.902, 10.701, 9.258], [1.206, 2.351, 8.751], [8.968, 4.888, 5.622], [8.388, 10.746, 3.161], [9.753, 0.619, 7.474], [4.99, 10.516, 9.129], [3.355, 5.986, 1.933], [5.552, 5.83, 9.154], [0.175, 4.245, 4.447], [7.378, 4.572, 2.957], [2.899, 6.143, 7.127], [6.572, 1.681, 9.989], [5.96, 8.869, 4.996], [7.423, 4.869, 7.62], [0.202, 9.684, 7.606], [1.495, 7.677, 0.975], [7.181, 0.771, 5.209], [4.924, 1.843, 7.878], [2.452, 2.957, 6.728], [10.603, 0.9, 10.124], [9.664, 4.52, 1.988], [0.059, 0.204, 1.686], [6.212, 2.3, 3.381], [3.821, 5.452, 4.554], [5.86, 7.145, 0.149], [0.632, 9.128, 4.389], [7.192, 0.177, 7.977], [8.903, 6.437, 3.85]], "Si": [[2.042, 6.881, 2.261], [7.525, 10.32, 1.831], [1.26, 1.304, 1.953], [7.595, 2.995, 2.885], [1.259, 1.181, 9.825], [5.915, 0.881, 8.739], [2.633, 7.555, 7.881], [6.481, 7.828, 6.15], [8.56, 5.591, 2.501], [0.864, 9.446, 9.062], [3.294, 0.772, 4.5], [0.342, 4.495, 1.835], [9.799, 3.541, 5.108], [4.908, 9.338, 8.018], [0.135, 6.045, 6.991], [5.744, 1.257, 4.512], [10.785, 4.841, 9.814], [4.183, 6.487, 3.282], [0.792, 10.724, 4.515], [4.107, 5.626, 6.113], [8.603, 5.415, 8.601], [0.482, 7.648, 10.627], [1.62, 7.903, 4.935], [10.15, 10.699, 0.284], [7.328, 1.289, 0.443], [0.999, 3.247, 7.439], [4.092, 2.736, 6.772], [5.893, 5.308, 7.658], [6.554, 7.333, 1.629], [8.66, 0.824, 4.388]]}}, "structure_relaxed_by_dft": {"cubic_cell_side_angstrom": 10.908, "positions_angstrom": {"B": [[10.217, 1.27, 6.41], [8.609, 6.138, 5.133], [0.58, 5.538, 4.231], [9.84, 10.14, 7.478], [6.395, 6.469, 9.995], [2.883, 9.743, 6.294], [7.461, 9.754, 7.665], [1.451, 3.043, 0.689], [5.008, 9.803, 5.171], [8.752, 6.535, 10.869], [8.898, 7.759, 7.025]], "N": [[9.687, 6.698, 7.659], [10.752, 9.249, 10.448], [2.736, 7.667, 3.662], [1.41, 7.786, 9.081], [1.975, 1.717, 0.367], [7.835, 6.433, 9.759], [5.49, 6.522, 6.449], [8.087, 7.262, 5.943], [10.587, 2.659, 6.397], [6.444, 8.757, 7.601], [0.926, 4.289, 0.156], [0.845, 5.824, 2.846], [8.17, 6.665, 1.287], [0.69, 6.469, 5.378], [9.397, 4.125, 9.275], [2.225, 8.503, 6.462], [0.739, 4.846, 8.018], [1.055, 2.984, 2.118], [10.258, 6.375, 10.603], [4.701, 10.76, 4.11], [8.471, 10.879, 0.486], [5.732, 6.822, 2.973], [4.282, 9.91, 6.485], [1.879, 0.697, 3.462], [8.832, 2.51, 4.051], [10.201, 0.455, 5.122], [8.777, 9.224, 7.385], [4.291, 1.976, 5.227], [4.745, 4.256, 6.919]], "O": [[3.94, 8.18, 8.564], [7.837, 2.571, 1.328], [6.312, 0.475, 1.447], [6.945, 8.877, 1.848], [2.201, 10.833, 5.636], [1.925, 10.673, 9.257], [1.246, 2.333, 8.74], [8.933, 4.859, 5.588], [8.36, 10.714, 3.165], [9.735, 0.619, 7.478], [5.001, 10.506, 9.122], [3.353, 6.0, 1.923], [5.533, 5.811, 9.135], [0.186, 4.249, 4.458], [7.38, 4.588, 2.977], [2.908, 6.135, 7.126], [6.565, 1.693, 9.971], [5.978, 8.883, 4.995], [7.413, 4.843, 7.608], [0.205, 9.686, 7.612], [1.486, 7.687, 0.984], [7.156, 0.768, 5.208], [4.928, 1.838, 7.851], [2.448, 2.957, 6.699], [10.616, 0.891, 10.105], [9.661, 4.525, 1.99], [0.054, 0.207, 1.688], [6.211, 2.307, 3.382], [3.806, 5.445, 4.543], [5.843, 7.118, 0.149], [0.626, 9.122, 4.374], [7.195, 0.173, 7.961], [8.932, 6.443, 3.847]], "Si": [[2.037, 6.895, 2.269], [7.505, 10.319, 1.822], [1.256, 1.311, 1.959], [7.595, 3.008, 2.888], [1.287, 1.171, 9.819], [5.922, 0.884, 8.716], [2.631, 7.545, 7.886], [6.485, 7.82, 6.132], [8.561, 5.605, 2.503], [0.866, 9.436, 9.062], [3.279, 0.778, 4.498], [0.351, 4.499, 1.842], [9.795, 3.53, 5.1], [4.91, 9.324, 8.009], [0.152, 6.044, 7.0], [5.731, 1.25, 4.496], [10.783, 4.828, 9.795], [4.18, 6.487, 3.279], [0.769, 10.718, 4.513], [4.105, 5.619, 6.101], [8.595, 5.389, 8.59], [0.471, 7.639, 10.625], [1.615, 7.907, 4.944], [10.138, 10.697, 0.281], [7.32, 1.311, 0.44], [1.003, 3.237, 7.437], [4.087, 2.736, 6.752], [5.887, 5.296, 7.638], [6.536, 7.326, 1.627], [8.638, 0.81, 4.392]]}}, "notes_on_the_results": {"known_limit": "Over the 6 cells of amorphous Si₇₄B₂₆ oxynitride with 47% N, 6 of the 62 B atoms have only two neighbours. The learned potential's fast quench often leaves such atoms, so boron's coordination here, and the properties that depend on it, needn't be a real glass's."}, "run_times": ["melt and quench on the learned potential PET-MAD-S 1.6 (with VASP's single points, to correct its pressure), 6 runs (98 to 103 atoms): 2,942 to 7,975 s each on 4 vCPUs (AMD EPYC, Intel Xeon).", "r²SCAN+rVV10 relaxation in VASP, 6 runs (98 to 103 atoms): 230 to 514 s each on 16 vCPUs (AMD EPYC).", "r²SCAN response to a field in VASP, 4 runs (98 to 103 atoms): 885 to 1,419 s each on 16 vCPUs (AMD EPYC).", "r²SCAN+rVV10 force constants in VASP, 4 runs (98 to 103 atoms): 356 to 601 s each on 16 vCPUs (AMD EPYC).", "r²SCAN+rVV10 elastic constants in VASP, 6 runs (98 to 103 atoms): 553 to 1,017 s each on 16 vCPUs (AMD EPYC, Intel Xeon).", "HSE06 levels in VASP, 4 runs (98 to 103 atoms): 78 to 145 s each on 16 vCPUs (AMD EPYC, Intel Xeon).", "r²SCAN optical spectrum in VASP, 4 runs (98 to 103 atoms): 316 to 578 s each on 16 vCPUs (AMD EPYC)."]}